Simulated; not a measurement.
{"formula": "C12H8CdN8S2", "space_group": "P-1", "property": "vacancy", "of": {"defect": "C vacancy", "site": ["C", "2i", 0.459, 0.5065, 0.3486], "charge": 0}, "method": {"name": "r²SCAN+rVV10 supercell, relaxed in a fixed cell", "program": "dft", "known_error": "In 25 pure metals the vacancy's energy was 0.3 eV from the measured one on average and up to 1.1 eV off, and five vacancies other than O's in compounds with a gap were 0.2 to 1.1 eV too low; no alloy or metallic compound was checked, and of magnetic compounds only two oxides, whose O vacancies were 0.3 and 0.9 eV too high."}, "notes": ["It is in a supercell of 124 atoms that repeats every 11.4 Å.", "Only the neutral defect was calculated, though in a crystal with a gap a charged one may cost less.", "An element's sites are numbered in the order in which the structure lists them.", "The remaining notes are on the crystal's structure and ground state.", "The gap in r²SCAN+rVV10 is typically 20 to 30% too narrow, by our tests."], "caution": "Some of these results are doubtful; see the notes after them.", "values": {"formation_energy_with_its_atom_put_in_its_element_eV": 1.14, "element_as": "graphite (space group P6_3/mmc)", "change_of_net_moment_muB": 0.0}, "structure": {"cell": {"a": 5.491, "b": 7.176, "c": 9.363, "alpha": 94.81, "beta": 102.77, "gamma": 94.49}, "sites": [["Cd", "1a", 0, 0, 0], ["C", "2i", 0.0624, 0.796, 0.4357], ["C", "2i", 0.252, 0.1771, 0.7438], ["C", "2i", 0.3076, 0.3817, 0.4044], ["C", "2i", 0.3489, 0.3765, 0.5558], ["C", "2i", 0.4376, 0.7729, 0.9123], ["C", "2i", 0.459, 0.5065, 0.3486], ["N", "2i", 0.0513, 0.088, 0.7701], ["N", "2i", 0.1499, 0.8949, 0.3439], ["N", "2i", 0.1899, 0.2541, 0.6148], ["N", "2i", 0.3837, 0.1413, 0.107], ["H", "2i", 0.1716, 0.7556, 0.5371], ["H", "2i", 0.1632, 0.2872, 0.3294], ["H", "2i", 0.4407, 0.1859, 0.81], ["H", "2i", 0.4276, 0.5108, 0.2307], ["S", "2i", 0.1883, 0.6554, 0.9389]], "relaxed_in": "r²SCAN+rVV10", "starting_structure": "a measured one from the Crystallography Open Database"}, "ground_state": {"method": "r²SCAN+rVV10", "program": "dft", "energy_above_hull_meV_per_atom": 263, "magnetic_order": "none"}, "notes_on_the_results": {"notes": ["Of the sites that DFT relaxed, the cheapest is C6. With no atom moved, it would take 9.34 eV in a run without spin, and perhaps far less with spin.", "Relaxing moves the nearest atom, H, by 0.08 Å inwards. That counts only the distance from the site, and the whole move is up to 1.58 Å. The distances that shorten by 0.4 Å or more, to under 3.6 Å, are 1 C–H from 2.14 to 1.10 Å, 1 C–C from 2.40 to 1.51 Å, 2 C–C from 2.78 to 2.34 Å, 1 C–N from 3.69 to 2.63 Å, 2 C–H from 3.38 to 2.20 Å, 1 C–C from 4.34 to 3.32 Å and 19 more, which may include new bonds. Further out, 1 C and 1 H move by 0.9 to 1.7 Å.", "The crystal's gap in r²SCAN+rVV10 is 3.43 eV, and the vacancy leaves no level deep in it, and no free electrons or holes. Its empty levels lie down to about 0.1 eV under the conduction band, and its filled levels lie up to about 0.1 eV above the valence band, so any electrons that it frees lie there or lower.", "A learned potential (PET-OMat) gave DFT its first guesses, and found no other low minimum by pushing the atoms around this vacancy. From the undistorted crystal, DFT reached the same energy. Also relaxed: C1 from its first guess, 0.44 eV higher (its largest move is H's 1.33 Å and its shortest new contact is H–N at 1.05 Å); C2, 0.53 eV higher (its largest move is H's 1.13 Å and its shortest new contact is H–N at 1.05 Å); C4 from a pushed guess, 0.54 eV higher (its largest move is H's 2.49 Å and its shortest new contact is C–N at 1.47 Å); C5, 0.64 eV higher; C4 from its first guess, 0.68 eV higher; C1 from a pushed guess, 0.80 eV higher. A further site was relaxed only with that potential, which puts C3 higher, though it can misrank them.", "The crystal lies above a mixture that has elemental C, so C's chemical potential in it may be above the element's, which would raise the energy by as much."]}, "run_times": {"this_property": ["The learned potential PET-OMat, relaxations of a supercell with a vacancy (123 atoms, 6 defect positions): 13 min on 16 vCPUs (AMD EPYC).", "r²SCAN+rVV10 relaxation in a fixed cell, 15 runs (4 k-points): from 34 s (124 atoms, 8 steps) to 2.3 min (123 atoms, 32 steps) on 16 vCPUs (AMD EPYC), summing to 17 min.", "r²SCAN+rVV10 single point, 29 runs: from 8 s (31 atoms, 48 k-points) to 39 s (123 atoms, 4 k-points, spin-polarised) on 16 vCPUs (AMD EPYC), summing to 13 min.", "r²SCAN+rVV10 single point (31 atoms, 16 k-points): 15 s on 4 vCPUs (AMD EPYC).", "Together these used 12 vCPU-hours.", "Its runs, timed or not, include those on the perfect crystal, but not any shared ones behind its element's energy."]}}